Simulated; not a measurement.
{"formula": "La2MnCrO6", "space_group": "P2_1/c", "property": "magnetic ordering temperature, exchange couplings and magnons", "method": {"name": "r²SCAN+U (U = 1.7 eV on Mn and 1 eV on Cr) fit to collinear orders' energies, with a classical Monte Carlo", "program": "The DFT code and UppASD 6.0.2", "known_error": "On oxides and fluorides with a U it was mostly too low, and came within a quarter of the measured ordering temperature for 7 of 9 in our first test but only 1 of 11 in a second, where it gave 0.1 to 2 times the measured one, and it was far too high for a ferromagnetic iodide."}, "notes": ["The couplings are from the energies of collinear orders, with the relaxed crystal held. 27 runs were made, in cells of up to 40 atoms. The k-meshes have 36 to 72 points.", "The magnons are from linear spin-wave theory without anisotropy.", "The Curie–Weiss temperature is much rougher than an ordering temperature, and can have the wrong sign where couplings compete.", "A coupling's neighbours are the number of such pairs that an atom of its first site has, on average.", "With a U the couplings and magnons may still be too strong. Classical spins order too low, which can hide that in the temperature.", "The remaining notes are on the crystal's structure and ground state.", "In our tests on oxides, the gap in r²SCAN with a U missed measured ones by 0.5 eV on average, and was about as often too wide as too narrow.", "r²SCAN+U can choose the wrong magnetic order, or give one to a crystal that really has none."], "caution": "Some of these results are doubtful; see the notes after them.", "values": {"neel_temperature_K": 55, "mean_field_temperature_K": 90, "curie_weiss_temperature_K": -48, "model_keeps_the_order": true, "magnon_bandwidth_meV": 17, "fastest_magnon_speed_km_per_s": 6.5, "slowest_magnon_speed_km_per_s": 2.4, "mean_spins_with_what_they_induce_μB": {"Mn": 4.0, "Cr": 3.0}, "chief_couplings": [{"pair": "Mn–Cr", "distance_Å": 3.81, "neighbours": 2, "spins": "opposed", "J_meV": -7.88}, {"pair": "Mn–Cr", "distance_Å": 3.97, "neighbours": 2, "spins": "parallel", "J_meV": 1.62}, {"pair": "Mn–Cr", "distance_Å": 3.97, "neighbours": 2, "spins": "parallel", "J_meV": 0.31}, {"pair": "Mn–Mn", "distance_Å": 5.48, "neighbours": 4, "spins": "opposed", "J_meV": -0.24}, {"pair": "Mn–Mn", "distance_Å": 5.53, "neighbours": 4, "spins": "opposed", "J_meV": -0.23}, {"pair": "Mn–Mn", "distance_Å": 7.61, "neighbours": 2, "spins": "parallel", "J_meV": 1.18}, {"pair": "Cr–Cr", "distance_Å": 5.48, "neighbours": 4, "spins": "opposed", "J_meV": -0.45}, {"pair": "Cr–Cr", "distance_Å": 5.53, "neighbours": 4, "spins": "opposed", "J_meV": -0.42}, {"pair": "Cr–Cr", "distance_Å": 5.63, "neighbours": 2, "spins": "parallel", "J_meV": -0.23}]}, "structure": {"cell": {"a": 5.607, "b": 5.631, "c": 9.403, "beta": 125.93}, "sites": [["La", "4e", 0.258, 0.0329, 0.7506], ["Mn", "2a", 0, 0, 0], ["Cr", "2d", 0.5, 0, 0.5], ["O", "4e", 0.172, 0.014, 0.2436], ["O", "4e", 0.2611, 0.7111, 0.0392], ["O", "4e", 0.3271, 0.2201, 0.0384]], "relaxed_in": "r²SCAN+U (U = 1.7 eV on Mn and 1 eV on Cr)", "starting_structure": "a calculated one from the Materials Project"}, "ground_state": {"method": "r²SCAN+U", "program": "dft", "energy_above_hull_meV_per_atom": 26, "magnetic_order": "antiferromagnetic"}, "notes_on_the_results": {"notes": ["They are fitted to E = −Σ J e·e over pairs of unit vectors, so a positive J favours parallel spins. There are 15 couplings, out to 7.6 Å, which take in those of longer bonds. Of the couplings, 6 are too small to tell from none, and taken as none. The fit has no separate term for 2 bonds within that reach, the shortest at 6.80 Å, so their couplings are either missing or taken in by others. The fit misses the energies by 0.16 meV per spin, where those energies span 20 meV per spin. With only 7 of the couplings it misses by 0.46, so the others may be standing in for something else, and the results are rough.", "All of one atom's couplings add up to: Mn +23.9, Cr +22.6 meV. In such a sum each counts as positive where it favours this order. In the model, parallel spins lie 18 meV per spin above this order, with the structure held.", "In the model this order is stable against every small turn, so no spiral, canting or other order lies lower.", "With the same couplings, quantum spins that all had one S would have mean-field and Curie–Weiss temperatures (S + 1)/S times as large as these classical ones. But the model's moments differ in size, and if the real spins do too, no such factor holds.", "The remaining notes are on the crystal's structure and ground state.", "Another structure of this formula, one from the Materials Project in space group P-1, lies 6 meV per atom below the crystal."]}, "run_times": {"this_property": ["r²SCAN+U single point, 27 runs (spin-polarised): from 12 s (20 atoms, 72 k-points) to 67 s (40 atoms, 36 k-points) on 16 vCPUs (AMD EPYC), summing to 13 min.", "UppASD, classical Heisenberg Monte Carlo temperature scan with the model's ground state and spin waves (4 spins and 32 couplings per cell, supercells of some thousands of spins): 23 s on 16 vCPUs (AMD EPYC).", "Together these used 3.7 vCPU-hours."]}}